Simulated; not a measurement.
{"formula": "PbSiO3", "space_group": "P2/c", "property": "band gap", "method": {"name": "HSE06, without phonons or spin–orbit coupling, but for the values that name the coupling", "program": "dft", "known_error": "In our tests on 56 compounds of Tl, Pb or Bi, HSE06 without spin–orbit coupling missed the measured gap by 0.5 eV on average, and was usually too wide."}, "notes": ["The change that spin–orbit coupling makes to the gap is from HSE06 made self-consistent with it.", "HSE06's band edges weren't searched for again with the coupling, so its gap with that may really be narrower.", "In our tests on 16 gaps under 4 eV, HSE06 with the coupling was 0.2 eV narrower than measured on average, and it can be 1 eV narrower in an ionic crystal.", "Coordinates of k are in the reciprocal axes of the conventional cell."], "caution": "The crystal's structure or ground state is in some doubt; see the notes after the results.", "values": {"band_gap_eV": 4.23, "gap_type": "indirect, but nearly direct", "valence_top_at": "zone-boundary point k = (0.5, 0.5, 0)", "conduction_bottom_at": "zone-boundary point k = (0, 0.5, 0)", "least_direct_gap_eV": 4.26, "least_direct_gap_at": "zone-boundary point k = (0, 0.5, 0)", "band_gap_with_spin_orbit_eV": 4.03, "gap_type_with_spin_orbit": "indirect", "least_direct_gap_with_spin_orbit_eV": 4.06}, "structure": {"cell": {"a": 11.251, "b": 7.059, "c": 13.023, "beta": 119.75}, "sites": [["Pb", "4g", 0.1284, 0.4395, 0.1747], ["Pb", "4g", 0.1998, 0.1942, 0.9002], ["Pb", "4g", 0.4365, 0.117, 0.3464], ["Si", "4g", 0.1382, 0.0943, 0.6079], ["Si", "4g", 0.2497, 0.3194, 0.4623], ["Si", "4g", 0.4634, 0.3729, 0.8456], ["O", "2a", 0, 0, 0], ["O", "2f", 0.5, 0.7268, 0.25], ["O", "4g", 0.1006, 0.2153, 0.695], ["O", "4g", 0.1412, 0.4552, 0.3567], ["O", "4g", 0.1839, 0.2611, 0.5456], ["O", "4g", 0.2465, 0.0734, 0.1688], ["O", "4g", 0.2832, 0.1313, 0.4114], ["O", "4g", 0.3629, 0.4482, 0.2887], ["O", "4g", 0.388, 0.4444, 0.5445], ["O", "4g", 0.4002, 0.209, 0.8912]], "relaxed_in": "r²SCAN", "starting_structure": "a measured one from the Crystallography Open Database"}, "ground_state": {"method": "r²SCAN", "program": "dft", "energy_above_hull_meV_per_atom": 0, "band_gap_eV": 3.5, "band_gap_with_spin_orbit_eV": 3.31, "magnetic_order": "none"}, "notes_on_the_results": {"notes": ["The remaining notes are on the crystal's structure and ground state.", "The ground state's band edges weren't searched for again with spin–orbit coupling, so its gap with that may be too wide."]}, "run_times": {"this_property": ["HSE06 single point with band energies, 2 runs (60 atoms, 9 k-points): 34 s (bands at 3 k-points) and 44 s (bands at 8 k-points) on 32 vCPUs (AMD EPYC).", "HSE06+SOC single point with band energies (60 atoms, 9 k-points, bands at 3 k-points): 4.7 min on 32 vCPUs (AMD EPYC).", "Together these used 3.2 vCPU-hours."]}}